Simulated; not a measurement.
{"formula": "CsCd4P3", "space_group": "P4/mmm", "property": "refractive index and optical absorption", "method": {"name": "r²SCAN+rVV10 by independent particles, moved to HSE06's gap, without excitons, local fields, phonons or spin–orbit coupling", "program": "dft", "known_error": "In our tests on 54 crystals with direct gaps over 1.2 eV, it missed the refractive index measured below the gap by 3% on average, while Abbe numbers were about a quarter too high, and absorption near the edge was often only half the measured."}, "notes": ["The onsets share the error of HSE06's gap. In our tests on 150 semiconductors to which it gave 1 to 4 eV, HSE06 missed the measured gap by 0.3 eV on average, and was up to about 1 eV too narrow in ionic ones."], "caution": "Some of these results are doubtful; see the notes after them.", "structure": {"cell": {"a": 4.41, "c": 10.55}, "sites": [["Cs", "1a", 0, 0, 0], ["Cd", "4i", 0, 0.5, 0.3379], ["P", "1b", 0, 0, 0.5], ["P", "2h", 0.5, 0.5, 0.205]], "relaxed_in": "r²SCAN+rVV10", "starting_structure": "a calculated one, made by putting other elements into a structure from the Materials Project or the Crystallography Open Database and relaxing it with the learned potential PET-OMat"}, "values": {"refractive_index_at_long_wavelengths": 3.08, "electronic_permittivity": 9.5, "refractive_index_at_589_nm": 3.64, "refractive_index_at_589_nm_by_polarisation": {"across c": 3.74, "along c": 3.44}, "birefringence_at_long_wavelengths": 0.067, "birefringence_at_589_nm": 0.305, "abbe_number": null, "onset_of_direct_absorption_at_1_per_μm_eV": 1.44, "onset_above_band_gap_eV": 0.24, "onset_of_direct_absorption_at_10_per_μm_eV": 2.24, "direct_absorption_at_589_nm_per_μm": 7.2, "efficiency_of_an_ideal_solar_cell_0.5_μm_thick_by_direct_absorption_percent": 26.5}, "ground_state": {"method": "r²SCAN+rVV10", "program": "dft", "energy_above_hull_meV_per_atom": 4, "magnetic_order": "none"}, "notes_on_the_results": {"notes": ["Every transition is moved up by 0.41 eV, which makes the least direct gap 1.20 eV, as in HSE06. That is also its band gap.", "The transition across r²SCAN+rVV10's least direct gap, at Γ, is forbidden or nearly so: its Kane energy 2|p|²/m is under 0.01 eV. The first transition at that point whose mean Kane energy is 1 eV or more lies 0.14 eV higher.", "Some polarisation reaches 1 per μm at 1.36 eV, and at 1.50 eV all of them do, a spread of 0.14 eV. By axis, it is first reached at 1.50 eV across c and 1.36 eV along c.", "Up to 8 eV, the mean ε₂, smoothed by 0.1 eV, has a peak of 15 at 4.7 eV.", "Light of 589 nm lies above the direct gap, so the index there is the real part of a complex one, which we haven't tested and which can change fast with the wavelength. The mean index rises by 0.1595 from 656 to 486 nm, for an Abbe number of 16.6, which doesn't count, since the crystal absorbs at or near those wavelengths.", "Sunlight (AM1.5G) offers 39.8 mA/cm² above the band gap of 1.20 eV, of which a film 500 nm thick on a mirror, with no reflection at its front, absorbs 31.8. With only the radiative loss of a perfect absorber with that gap, a film's efficiency would be 26.5%.", "The remaining notes are on the crystal's structure and ground state.", "At its size, the gap in r²SCAN+rVV10 is typically 20 to 40% too narrow, by our tests, and can be under half the real one."]}, "run_times": {"this_property": ["HSE06 single point with band energies (8 atoms, 72 k-points, bands at 1 k-point): 9 s on 16 vCPUs (AMD EPYC).", "r²SCAN+rVV10 single point with independent-particle optics (8 atoms, 192 k-points, 48-point k-mesh for the optics, 90 bands, k·p interpolation between the k-points): 66 s on 4 vCPUs (Intel Xeon).", "r²SCAN+rVV10 single point with independent-particle optics (8 atoms, 192 k-points, 1 k-point for the optics, 13 empty bands): 29 s on 4 vCPUs (Intel Xeon).", "Together these used 8.7 vCPU-minutes."]}}